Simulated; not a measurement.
{"formula": "SiO2", "space_group": "I-42d", "property": "point defect", "of": {"defect": "S on O's site"}, "method": {"name": "r²SCAN supercell at one k-point, searched from several starting structures in PBEsol, corrected for its size, and set against HSE06's band edges", "program": "VASP 6.6.1, with our DFT code for the band edges and the permittivity, and pydefect 0.10.1 for the correction", "known_error": "This sort of defect wasn't checked systematically, but donors' levels deeper than 0.1 eV were 0.4 eV from measured ones on average, and anion vacancies' 0.6 eV; formation energies were 0.5 eV off for Schottky and Frenkel pairs, nearly all in halides, and a like calculation of neutral oxygen vacancies was 0.8 eV off."}, "notes": ["Charges from +2 to −2 were calculated, in a supercell of 48 atoms whose images lie 9.9 Å apart. There, at one mean-value k-point, away from Γ, VASP relaxed 14 defect structures with PBEsol, and then, with r²SCAN, the best at each charge that the defect held. A relaxation stops, often at its first step in the second functional, once it is predicted to gain under 4 meV more in the first or 8 meV in the second, and that gain is counted. One that runs out of steps may have up to 50 meV left. The size correction (after Kumagai and Oba) uses a static permittivity of 3.7 to 3.9 by axis.", "An electron that might trap itself beside it wasn't sought. Only the nearest neighbours are listed, so longer bonds may be left out.", "The remaining notes are on the crystal's structure and ground state.", "A real form can lie above another if it is made at high pressure or temperature. DFT can also misrank two forms, as r²SCAN puts rutile above anatase, and hcp Co above bcc.", "The gap in r²SCAN is typically 20 to 30% too narrow, by our tests."], "caution": "Some of these results are doubtful; see the notes after them.", "structure": {"cell": {"a": 4.951, "c": 7.315}, "sites": [["Si", "4a", 0, 0, 0], ["O", "8d", 0.0972, 0.25, 0.125]], "relaxed_in": "r²SCAN", "starting_structure": "a calculated one from the Materials Project"}, "values": {"stable_charges": null, "transition_levels": null, "formation_energy_with_fermi_level_at_valence_band_top_eV": null, "formation_energy_with_fermi_level_in_mid_gap_eV": null}, "ground_state": {"method": "r²SCAN", "program": "our DFT code", "energy_above_hull_meV_per_atom": 6, "magnetic_order": "none"}, "notes_on_the_results": {"notes": ["The band edges are HSE06's, by our DFT code, 7.7 eV apart. Aligned by the mean electrostatic potential, HSE06's valence-band top lies 0.89 eV below r²SCAN's, and its conduction-band bottom 0.27 eV above r²SCAN's, whose gap is 6.55 eV with the supercell's settings. Unless it is said below, a deep level stays put while those edges move, so its depth changes by that edge's shift.", "The defect's levels aren't settled, since at a charge of −2 the whole cell rearranged. Started from the same rearrangement, the perfect supercell gains nothing that matters in PBEsol, so the rearrangement is the defect's own, and reaches too far for this cell.", "The study goes on without counting those runs of the defect, so none of the numbers below is settled. As the Fermi level rises through the gap, the defect's charge goes from +1 to 0. (+1/0) lies 1.23 eV above the valence-band top and 6.48 eV below the conduction-band bottom.", "At a charge of 0, it has 2 Si at 2.09 Å, where O had 2 Si at 1.61 Å, and lies 0.9 Å off the site. At a charge of +1, with one unpaired electron and 81% of the atoms' spin on one S, it has 2 Si at 2.23 Å, where O had 2 Si at 1.61 Å, and lies 0.8 Å off the site.", "Formation energy, not settled: 0.49 eV with the Fermi level in mid-gap (−0.74 eV at the valence-band top and 0.49 eV at the conduction-band bottom), under the conditions of growth that favour the defect most, with chemical potentials, counted from the elements at 0 K, of 0.00 eV for S and −3.38 eV for O, in equilibrium with solid SiS₂ from the Materials Project. Where the energy is below zero, the defect would form until it had moved the Fermi level.", "At a charge of +1 the defect can capture an electron from the conduction-band bottom, which frees 6.48 eV. Its luminescence isn't settled, since its levels aren't, so these numbers are only for information. The atoms then move, by 1.7 amu^½ Å in mass-weighted distance, and give 1.17 eV to phonons, so the emission peaks at 5.30 eV. Of that relaxation, 0.46 eV is the correction for the cell's size, mostly for the ions' polarisation beyond it. The motion and its forces are only those within the cell. By the forces that set off that motion, the phonons' mean energy is 79 meV, and so the Huang–Rhys factor is 15. That makes the band 0.72 eV wide at half its height in the cold, and 0.75 eV at 300 K. The two states' parabolas cross 6.0 eV up, which is the classical barrier to capture without light. Any error in HSE06's gap passes into these energies.", "At a charge of +2, +1 and −2 at least one starting structure didn't settle, or rearranged the whole cell, and is left out.", "These further numbers aren't settled. Another state at a charge of −2 isn't counted, since the whole cell rearranged. If it is counted, then by r²SCAN's own states, at +2, +1, 0, −1 and −2, the uncounted state at a charge of −2 misses being stable by 0.28 eV.", "The remaining notes are on the crystal's structure and ground state.", "The crystal lies 6 meV per atom above another structure of this formula, a measured one (COD 9005017) in space group P3_221."]}, "run_times": {"this_property": ["Our DFT code, r²SCAN single point (6 atoms, 5×5×5 k-mesh): 5 s on 4 vCPUs (AMD EPYC).", "Our DFT code, HSE06 single point (6 atoms, 75 k-points): 6 s on 16 vCPUs (AMD EPYC).", "Our DFT code, r²SCAN single point with band energies (6 atoms, 6×6×6 k-mesh, bands at 4 k-points): 5 s on 4 vCPUs (AMD EPYC).", "Our DFT code, r²SCAN DFPT Γ-point phonons, permittivity and Born charges with their ground state (6 atoms, 5×5×5 k-mesh, further k-points of its own for the field's response): 15 s on 4 vCPUs (AMD EPYC).", "pydefect, finite-size charge corrections, 19 runs: 1 to 4 s each on 4 vCPUs, summing to 38 s.", "Its runs, timed or not, include those on the perfect crystal, and any on an element, but not those behind its hull of competing phases."]}}